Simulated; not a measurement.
{"formula": "NbO(PO4)", "space_group": "P2_1/c", "property": "Bader charges", "method": {"name": "r²SCAN, with Bader's analysis of the density", "program": "our DFT code", "known_error": "In our tests on over 100 crystals, our DFT code's and VASP's mean charges of an element differed by 0.01 e in the median, and by about 0.3 e at most, in perchlorates, where our DFT code's match a calculation with all the electrons."}, "notes": ["Sites are numbered by element in the order of the structure's list, and are given only where an element's atoms differ by 0.05 e or more.", "A Bader charge is not an oxidation state: in a salt it's usually smaller, and in an alloy it also counts how the atoms share the space.", "Our own script averages the atoms' charges, and gives any maximum of the density on a bond between two like atoms of a non-metal or metalloid to those atoms.", "The remaining notes are on the crystal's structure and ground state.", "In a wide-gap oxide of Ti, V, Nb, Ta, Mo or W, the gap in r²SCAN is typically 0 to 15% below the measured edge of absorption, by our tests."], "values": {"mean_charges_e": {"Nb": 3.01, "P": 3.93, "O": -1.39}, "charges_of_unlike_sites_e": {"O1": -1.09, "O2": -1.45, "O3": -1.47, "O4": -1.48, "O5": -1.44, "O6": -1.44, "O7": -1.48, "O8": -1.48, "O9": -1.45, "O10": -1.1}, "mean_basin_volumes_Å3": {"Nb": 8.9, "P": 2.8, "O": 16.4}}, "structure": {"cell": {"a": 13.106, "b": 5.309, "c": 13.293, "beta": 120.21}, "sites": [["Nb", "4e", 0.0625, 0.2437, 0.1979], ["Nb", "4e", 0.4376, 0.7456, 0.1353], ["P", "4e", 0.1539, 0.7349, 0.091], ["P", "4e", 0.3461, 0.2381, 0.9378], ["O", "4e", 0.0085, 0.5367, 0.2394], ["O", "4e", 0.0819, 0.7363, 0.4583], ["O", "4e", 0.1193, 0.5594, 0.6482], ["O", "4e", 0.1354, 0.0261, 0.6263], ["O", "4e", 0.2148, 0.2484, 0.3442], ["O", "4e", 0.2848, 0.7311, 0.6291], ["O", "4e", 0.3722, 0.5224, 0.493], ["O", "4e", 0.3723, 0.0562, 0.5275], ["O", "4e", 0.4187, 0.2162, 0.378], ["O", "4e", 0.4975, 0.0329, 0.2328]], "relaxed_in": "r²SCAN", "starting_structure": "a measured one from the Crystallography Open Database"}, "ground_state": {"method": "r²SCAN", "program": "our DFT code", "energy_above_hull_meV_per_atom": 0, "magnetic_order": "none"}, "notes_on_the_results": {"notes": ["The basins leave out 6% of the cell, where the density is under 0.001 electrons per bohr³."]}, "run_times": {"this_property": ["Our DFT code, r²SCAN single point with Bader charges (56 atoms, 63 k-points): 56 s on 16 vCPUs (AMD EPYC)."]}}